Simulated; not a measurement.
{"formula": "Cd2Os2O7", "space_group": "Fd-3m", "property": "Mössbauer parameters", "of": {"nucleus": "189Os"}, "method": {"name": "r²SCAN", "program": "dft", "known_error": "These runs use the DFT code's usual PAW data, as the ground state did."}, "notes": ["The parameters are for atoms at rest. Velocities are for the γ ray of 36.2 keV. The coupling is eQVzz, for the ground level's tabulated quadrupole moment Q of +860 mb (Stone, IAEA, INDC(NDS)-0833, 2021).", "The hyperfine field rests on the calculated magnetic order, leaves out its orbital and dipolar parts, which can be as large, and isn't given as a value. It has hardly been tested at this nucleus, and may be several times off.", "The isomer shift is against a source of ¹⁸⁹Ir, from the density at the nucleus by a straight line that is fitted to the measured shifts of 5 sites. So few sites, none of them in an alloy, make the known error itself unsure, and three of them are complex ions, which we calculated in salts of our own choice. We haven't compared this nucleus's calculated couplings with measured ones.", "Spin–orbit coupling is left out, which can move the gradients at and beside Os. In our tests it moved some heavy elements' by next to nothing, and Bi's in Bi₂Se₃ by over half.", "The gradients are those of the magnetic state, whose order, uneven filling of the orbitals or slight distortion can give a site a gradient or an asymmetry that the structure's symmetry forbids.", "The gradient at Os depends on how its open d shell is filled, which spin–orbit coupling, left out here, can change. In our tests on four salts of Fe with nearly degenerate d orbitals, the splittings were mostly 1.6 to 3 times too large.", "The remaining notes are on the crystal's structure and ground state.", "With spin–orbit coupling a gap in r²SCAN is usually too narrow, so it needn't be nearer the real one than the gap without.", "The magnetic orders were compared without spin–orbit coupling, which is strong on Os, and can change which is lowest.", "r²SCAN can choose the wrong magnetic order, or give one to a crystal that really has none."], "caution": "The crystal's structure or ground state is in some doubt; see the notes after the results.", "values": {"sites": {"Os": {"isomer_shift_mm_per_s": -0.01, "quadrupole_coupling_mm_per_s": -1.63, "Vzz_1e21_V_per_m2": -2.28, "asymmetry": 0.21, "Vzz_axis": "towards a neighbouring O", "contact_hyperfine_field_T": null}}}, "structure": {"origin_choice": 2, "cell": {"a": 10.196}, "sites": [["Cd", "16c", 0, 0, 0], ["Os", "16d", 0.5, 0.5, 0.5], ["O", "8a", 0.125, 0.125, 0.125], ["O", "48f", 0.4309, 0.125, 0.125]], "relaxed_in": "r²SCAN", "starting_structure": "a calculated one from the Materials Project"}, "ground_state": {"method": "r²SCAN", "program": "dft", "energy_above_hull_meV_per_atom": 0, "magnetic_order": "antiferromagnetic"}, "notes_on_the_results": {"notes": ["At Os the calculation gives a contact hyperfine field of size 88.7 T.", "By Löwdin's projections in the DFT code, Os's d orbitals hold 5.72 electrons, and dxy + dx²−y² − (dxz + dyz)/2 − dz² is −0.01, with z along the axis of Vzz. These counts move charge from anions to cations, so they compare only between sites with like neighbours, and to about 0.03 electron. A positive imbalance makes Vzz more positive, but uneven p orbitals, which aren't counted, often outweigh it.", "The remaining notes are on the crystal's structure and ground state.", "In its magnetic order, a distortion shifts atoms by up to 0.07 Å, which is averaged out in the structure that is given.", "The ground state's band edges weren't searched for again with spin–orbit coupling, so its gap with that may be too wide.", "Without a U, the gap in r²SCAN of a compound with moments on an open d shell can be several times too narrow."]}, "run_times": {"this_property": ["r²SCAN single point with electric field gradients (44 atoms, 72 k-points, spin-polarised): 2.1 min on 4 vCPUs (Intel Xeon).", "r²SCAN single point (44 atoms, 72 k-points, spin-polarised): 2.1 min on 16 vCPUs (AMD EPYC).", "Together these used 42 vCPU-minutes."]}}